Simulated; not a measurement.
{"material": "amorphous SiO₂/largely crystalline HfO₂ with an oxide layer of 75% Zr and 25% Al", "family": "dipole layers between amorphous silica and largely crystalline hafnia", "design": {"dopant": "Zr", "codopant": "Al", "share": 25}, "added_cations_1e14_per_cm2": {"Al": 1.81, "Zr": 5.44}, "method": "Learned potentials made this structure. NEP89 quenched the two films, and PET-MAD relaxed them, and then, with every mass set to 25 u, melted the middle of the stack at 5000 K, held it at 3200 K for 4.5 ps, cooled it to 1400 K in 9 ps and then to 100 K, and relaxed it. r²SCAN at 500 eV (PAW, Γ point, dipole correction) then relaxed it for up to 12 steps, towards 0.12 eV/Å. Atoms tagged 0 stayed where the potentials put them, and those tagged 2 moved as one body. The undoped stacks' and crystalline oxides' values were calculated beforehand in the DFT code, with the same PAW files. A threshold shift is the vacuum step of a blank, which is the same stack with a layer of HfO₂, less this stack's.", "check_against_measurements": "This method missed its check: for six elements, differences between mean shifts were 0.32 V off, where 0.25 was allowed and predicting no change gives 0.44. That supports a large change's direction, and not its size. The other quantities are unchecked. Measured with Al alone, in other stacks: +40 mV for each 10¹⁴/cm² (Suarez-Segovia et al., IEEE Electron Device Letters), and +0.12 V for 0.56 nm of its oxide (Zheng et al., IEEE Transactions on Electron Devices, 2022). No measured shift was compared for Zr.", "limits": "There is no silicon channel, gate metal or fixed charge, and the layer was put at the interface by hand. The potentials have no explicit long-range electrostatics. PET-MAD's energies favour large dipoles more than r²SCAN's do, so it probably exaggerates differences between layers. The slab's free faces can set its gap. The melt's height is fixed by an assumed volume for each oxide, which the added thickness mostly repeats.", "note": "This is one small glass. Its step scatters from glass to glass by 0.6 to 1.2 V, depending on the layer, so only the mean of many is a prediction. A state's shares are as the DFT code divides it among the atoms, and another division would give other shares.", "zero_of_the_shifts": "The blank only adds HfO₂ to HfO₂, which should shift nothing, yet its vacuum step lies 0.26 ± 0.05 V from that of the stack with no layer, for an unknown cause. So the zero of these shifts is unsure by about that much, and those from the blank were mostly more negative than the measured ones. This layer's mean shift is negative from the blank and positive from the stack with no layer, so the calculation doesn't show which way it moves a threshold.", "threshold_shift_of_all_cells_V": {"mean": -0.049, "standard_error": 0.066, "cells": 128, "mean_from_the_stack_with_no_layer": 0.216}, "r2SCAN": {"vacuum_step_hafnia_less_silica_eV": -0.898, "slab_gap_eV": 3.827, "highest_filled_state_shares": {"Si": 0.0, "O": 0.95, "Hf": 0.05, "Zr": 0.0, "Al": 0.0}, "lowest_empty_state_shares": {"Si": 0.0, "O": 0.34, "Hf": 0.15, "Zr": 0.5, "Al": 0.01}, "threshold_shift_V": -0.521, "largest_force_left_eV_per_angstrom": 0.045, "dopants": {"Al": {"effective_coordination_number": 3.91, "oxygen_bond_angstrom": 1.789, "share_of_its_oxygens_on_Si": 0.38, "share_of_its_oxygens_on_Hf": 0.5}, "Zr": {"effective_coordination_number": 4.57, "oxygen_bond_angstrom": 2.043, "share_of_its_oxygens_on_Si": 0.22, "share_of_its_oxygens_on_Hf": 0.78}}, "Si_O_Si_bridges": 40, "oxygens_on_one_Si": 16, "O_O_bonds": 0}, "structure_from_the_learned_potentials": {"cell_angstrom": [10.5, 10.5, 29.0], "elements": "Si O O Si Si Si Si O O Si Si O Si O O O O O O Si O O Si O O O O Si O Si O Si O O O O O O Si O O O Si O Si O Si Si O Si O Si Si O O Si O O O O O O O Si O Si O O O O O O O O O Hf Hf Hf O O O Hf O Hf O Hf O Hf Hf Hf O O O Hf O O Hf Hf O O Hf Hf O O O Hf O O Hf O O Hf O O O O O Hf Hf O O Hf O O Hf O O Hf Hf O O O O O O O O O O O Hf O O O O O O O O Zr O O O O Zr Zr Zr Al O O Al O Zr O O O Zr", "tags": "00011000001101010111011001100101111101110100111110001101111001001010101012121222221222212211211211212121112211121121212211221222211121121121112211111111111111111111111", "positions_angstrom": [[0.76, 0.581, 5.869], [4.452, 4.374, 8.035], [8.65, 3.185, 6.758], [4.29, 2.468, 10.912], [9.191, 4.641, 10.53], [4.683, 7.5, 6.568], [5.706, 1.906, 5.962], [0.191, 9.733, 6.576], [2.17, 0.05, 5.216], [8.631, 1.666, 6.169], [4.11, 6.943, 11.892], [3.594, 5.61, 12.598], [9.533, 9.768, 7.718], [8.704, 7.443, 13.207], [4.379, 6.017, 5.956], [8.445, 3.272, 10.888], [1.183, 1.844, 6.794], [1.858, 9.97, 10.902], [8.29, 6.004, 10.947], [7.366, 2.213, 11.426], [5.341, 3.475, 5.697], [5.7, 10.098, 9.28], [6.744, 2.66, 14.292], [3.704, 10.429, 7.472], [3.813, 7.754, 7.924], [3.532, 7.559, 10.532], [10.352, 5.077, 11.641], [9.352, 4.511, 7.362], [2.787, 3.875, 6.058], [7.623, 3.959, 16.82], [4.206, 8.718, 5.578], [7.668, 0.331, 15.571], [10.189, 9.978, 9.191], [7.639, 3.595, 15.265], [5.532, 6.744, 14.468], [7.539, 0.711, 10.855], [7.197, 1.58, 5.419], [5.756, 6.833, 11.618], [3.194, 4.372, 9.076], [2.52, 4.288, 14.696], [8.646, 0.603, 7.411], [3.662, 3.912, 10.539], [1.56, 3.396, 7.006], [2.054, 3.38, 8.551], [2.822, 7.348, 9.095], [1.152, 1.828, 16.207], [7.05, 7.038, 10.637], [8.74, 8.3, 14.549], [1.509, 8.229, 8.96], [7.62, 7.162, 7.717], [9.89, 1.242, 5.176], [4.726, 0.668, 8.502], [6.52, 9.954, 10.685], [3.608, 1.746, 12.168], [8.622, 8.436, 7.714], [0.732, 9.111, 10.095], [6.848, 6.725, 9.077], [3.969, 1.48, 9.654], [5.463, 9.817, 11.922], [9.582, 4.357, 8.958], [0.354, 4.46, 6.727], [10.449, 8.106, 11.053], [4.675, 0.869, 5.242], [4.265, 4.461, 6.411], [8.253, 7.544, 15.86], [3.661, 10.243, 5.846], [2.45, 5.791, 9.075], [8.454, 5.859, 7.133], [7.599, 9.561, 14.415], [5.608, 1.663, 7.578], [7.602, 2.194, 13.018], [6.298, 7.531, 6.83], [4.807, 5.307, 20.166], [6.565, 1.636, 23.822], [2.577, 8.702, 19.162], [5.127, 1.635, 22.296], [5.588, 8.686, 13.91], [10.382, 5.13, 22.292], [6.239, 10.384, 22.009], [9.01, 5.129, 23.76], [3.713, 6.89, 21.817], [10.377, 1.634, 22.293], [1.105, 7.008, 16.31], [5.124, 8.636, 22.302], [3.711, 10.388, 21.814], [7.712, 10.383, 23.394], [8.971, 3.375, 21.809], [0.56, 1.18, 18.033], [7.715, 6.883, 23.394], [7.715, 3.38, 23.392], [10.255, 8.192, 20.032], [4.348, 10.217, 14.184], [3.754, 8.64, 23.774], [1.449, 8.221, 14.73], [6.466, 3.039, 17.67], [8.965, 6.885, 21.81], [3.746, 10.388, 19.699], [6.476, 1.179, 18.555], [1.313, 8.635, 23.821], [2.31, 0.945, 18.748], [2.462, 6.885, 23.399], [8.817, 3.487, 19.684], [6.248, 3.383, 22.001], [8.035, 1.67, 19.581], [5.134, 1.402, 20.086], [2.825, 3.352, 16.551], [0.998, 3.382, 22.001], [6.57, 5.131, 23.822], [6.619, 7.468, 17.035], [5.569, 8.865, 15.94], [10.234, 4.863, 15.156], [2.464, 3.382, 23.395], [7.558, 5.032, 19.627], [0.025, 9.853, 17.792], [0.991, 6.884, 22.008], [10.258, 5.012, 20.191], [0.989, 10.386, 22.008], [8.757, 6.749, 19.684], [2.46, 10.386, 23.398], [9.006, 8.635, 23.764], [4.869, 6.726, 17.995], [4.478, 5.071, 14.364], [3.755, 1.635, 23.77], [3.72, 3.381, 21.813], [3.83, 7.106, 19.722], [6.24, 6.886, 22.01], [1.318, 5.132, 23.821], [10.376, 8.635, 22.294], [5.131, 5.132, 22.297], [1.724, 10.164, 13.689], [6.428, 1.293, 15.122], [7.431, 7.848, 18.735], [8.961, 10.385, 21.807], [0.204, 2.496, 19.546], [4.398, 4.635, 16.363], [6.566, 8.634, 23.824], [0.468, 2.561, 13.387], [3.722, 8.139, 12.976], [1.313, 1.638, 23.823], [2.423, 9.24, 16.19], [5.26, 4.733, 18.326], [5.474, 3.501, 13.823], [3.759, 5.134, 23.766], [9.005, 1.63, 23.767], [9.016, 3.756, 17.573], [10.162, 9.094, 14.734], [3.86, 1.778, 16.197], [5.881, 2.707, 11.043], [7.472, 0.059, 17.13], [1.683, 4.228, 19.484], [3.46, 3.655, 18.528], [7.439, 8.608, 10.728], [9.072, 1.038, 15.28], [1.17, 4.291, 17.528], [0.818, 4.548, 13.637], [4.049, 10.33, 16.196], [3.24, 10.294, 12.316], [10.039, 6.894, 12.169], [0.9, 6.745, 13.382], [4.908, 8.717, 20.243], [0.108, 5.533, 16.736], [2.074, 6.138, 19.323], [0.395, 1.019, 14.521], [9.88, 6.508, 18.024], [4.922, 10.346, 18.061], [6.904, 5.405, 17.024], [0.814, 8.114, 18.318]]}, "structure_after_r2SCAN": {"cell_angstrom": [10.5, 10.5, 29.0], "elements": "Si O O Si Si Si Si O O Si Si O Si O O O O O O Si O O Si O O O O Si O Si O Si O O O O O O Si O O O Si O Si O Si Si O Si O Si Si O O Si O O O O O O O Si O Si O O O O O O O O O Hf Hf Hf O O O Hf O Hf O Hf O Hf Hf Hf O O O Hf O O Hf Hf O O Hf Hf O O O Hf O O Hf O O Hf O O O O O Hf Hf O O Hf O O Hf O O Hf Hf O O O O O O O O O O O Hf O O O O O O O O Zr O O O O Zr Zr Zr Al O O Al O Zr O O O Zr", "tags": "00011000001101010111011001100101111101110100111110001101111001001010101012121222221222212211211211212121112211121121212211221222211121121121112211111111111111111111111", "positions_angstrom": [[0.76, 0.581, 5.869], [4.452, 4.374, 8.035], [8.65, 3.185, 6.758], [4.277, 2.466, 10.915], [9.208, 4.646, 10.533], [4.683, 7.5, 6.568], [5.706, 1.906, 5.962], [0.191, 9.733, 6.576], [2.17, 0.05, 5.216], [8.631, 1.666, 6.169], [4.158, 6.917, 11.904], [3.655, 5.588, 12.623], [9.533, 9.768, 7.718], [8.742, 7.4, 13.206], [4.379, 6.017, 5.956], [8.414, 3.302, 10.876], [1.183, 1.844, 6.794], [1.879, 9.948, 10.909], [8.34, 6.031, 10.93], [7.355, 2.229, 11.422], [5.341, 3.475, 5.697], [5.7, 10.102, 9.282], [6.772, 2.635, 14.309], [3.704, 10.429, 7.472], [3.813, 7.754, 7.924], [3.58, 7.493, 10.525], [10.371, 5.058, 11.646], [9.352, 4.511, 7.362], [2.787, 3.875, 6.058], [7.67, 3.944, 16.845], [4.206, 8.718, 5.578], [7.719, 0.302, 15.544], [10.198, 9.966, 9.189], [7.683, 3.528, 15.302], [5.506, 6.761, 14.536], [7.541, 0.73, 10.844], [7.197, 1.58, 5.419], [5.809, 6.826, 11.637], [3.192, 4.369, 9.075], [2.555, 4.322, 14.768], [8.646, 0.603, 7.411], [3.651, 3.911, 10.54], [1.56, 3.396, 7.006], [2.054, 3.38, 8.551], [2.837, 7.33, 9.101], [1.165, 1.859, 16.266], [7.085, 7.053, 10.64], [8.779, 8.243, 14.557], [1.527, 8.216, 8.978], [7.62, 7.162, 7.717], [9.89, 1.242, 5.176], [4.726, 0.668, 8.502], [6.524, 9.967, 10.689], [3.603, 1.738, 12.171], [8.622, 8.436, 7.714], [0.745, 9.103, 10.101], [6.858, 6.732, 9.083], [3.966, 1.485, 9.648], [5.482, 9.834, 11.933], [9.582, 4.357, 8.958], [0.354, 4.46, 6.727], [10.466, 8.1, 11.064], [4.675, 0.869, 5.242], [4.265, 4.461, 6.411], [8.261, 7.483, 15.849], [3.661, 10.243, 5.846], [2.438, 5.782, 9.05], [8.454, 5.859, 7.133], [7.647, 9.512, 14.411], [5.608, 1.663, 7.578], [7.612, 2.209, 13.008], [6.298, 7.531, 6.83], [4.864, 5.376, 20.187], [6.626, 1.738, 23.828], [2.652, 8.771, 19.173], [5.188, 1.737, 22.302], [5.608, 8.693, 13.938], [10.444, 5.233, 22.298], [6.301, 10.486, 22.016], [9.071, 5.232, 23.766], [3.775, 6.993, 21.823], [10.438, 1.737, 22.299], [1.199, 6.978, 16.332], [5.186, 8.739, 22.308], [3.773, 10.49, 21.82], [7.774, 10.486, 23.4], [9.033, 3.477, 21.815], [0.583, 1.229, 18.096], [7.776, 6.985, 23.401], [7.777, 3.482, 23.398], [10.324, 8.251, 20.013], [4.343, 10.187, 14.2], [3.815, 8.742, 23.78], [1.502, 8.191, 14.754], [6.526, 3.025, 17.708], [9.027, 6.987, 21.816], [3.812, 10.465, 19.704], [6.594, 1.172, 18.594], [1.374, 8.738, 23.827], [2.371, 0.999, 18.722], [2.524, 6.987, 23.405], [8.9, 3.554, 19.704], [6.31, 3.486, 22.007], [8.156, 1.715, 19.583], [5.221, 1.468, 20.086], [2.867, 3.359, 16.615], [1.06, 3.485, 22.007], [6.632, 5.233, 23.828], [6.642, 7.456, 17.03], [5.625, 8.902, 15.959], [10.283, 4.864, 15.202], [2.526, 3.485, 23.402], [7.627, 5.083, 19.638], [0.116, 9.895, 17.811], [1.053, 6.987, 22.014], [10.322, 5.088, 20.195], [1.051, 10.488, 22.014], [8.824, 6.821, 19.682], [2.522, 10.488, 23.404], [9.067, 8.737, 23.771], [4.916, 6.731, 18.003], [4.503, 5.057, 14.417], [3.817, 1.738, 23.777], [3.782, 3.484, 21.819], [3.902, 7.179, 19.727], [6.302, 6.988, 22.017], [1.38, 5.234, 23.828], [10.438, 8.738, 22.3], [5.193, 5.234, 22.304], [1.735, 10.145, 13.708], [6.457, 1.234, 15.085], [7.48, 7.88, 18.706], [9.023, 10.488, 21.814], [0.294, 2.535, 19.652], [4.453, 4.624, 16.407], [6.627, 8.736, 23.83], [0.571, 2.569, 13.413], [3.764, 8.129, 12.96], [1.374, 1.74, 23.829], [2.467, 9.235, 16.202], [5.318, 4.739, 18.366], [5.504, 3.495, 13.869], [3.82, 5.236, 23.772], [9.067, 1.732, 23.773], [9.076, 3.762, 17.59], [10.202, 9.003, 14.792], [3.864, 1.792, 16.138], [5.866, 2.711, 11.049], [7.567, 0.09, 17.117], [1.771, 4.285, 19.56], [3.522, 3.667, 18.575], [7.451, 8.626, 10.719], [9.11, 1.01, 15.193], [1.22, 4.294, 17.604], [0.867, 4.556, 13.684], [4.081, 10.349, 16.221], [3.245, 10.286, 12.342], [10.076, 6.87, 12.17], [0.936, 6.729, 13.385], [4.974, 8.799, 20.244], [0.172, 5.525, 16.786], [2.14, 6.197, 19.338], [0.466, 1.041, 14.558], [9.931, 6.549, 18.023], [4.981, 10.412, 18.063], [6.952, 5.387, 17.036], [0.905, 8.141, 18.318]]}, "run_times": ["melt and quench of 2 cells with the learned potential PET-MAD, 64 runs (167 atoms): 2,811 to 7,148 s each on 4 vCPUs (AMD EPYC, Intel Xeon).", "r²SCAN relaxation, 128 runs (167 atoms): 130 to 963 s each on 16 vCPUs (AMD EPYC, Intel Xeon).", "HSE06 single point, 4 runs (167 atoms): 444 to 1,041 s each on 16 vCPUs (AMD EPYC, Intel Xeon)."]}